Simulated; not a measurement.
{"formula": "FeVO4", "space_group": "Imma", "property": "refractive index and optical absorption", "method": {"name": "r²SCAN+U by independent particles, moved to HSE06's gap, without excitons, local fields, phonons or spin–orbit coupling", "program": "dft", "known_error": "We have no test on magnets, and in our tests on 54 other crystals with direct gaps over 1.2 eV, it missed the refractive index measured below the gap by 3% on average."}, "notes": ["In a magnet one shift for all transitions is crude, and those within an ion's own shell, which colour many such crystals, are missing.", "The onsets share the error of HSE06's gap. In our tests on 44 magnetic insulators of 3d metals, HSE06 missed the measured gap, mostly an edge of absorption, by 0.7 eV on average, and was usually too wide.", "The remaining notes are on the crystal's structure and ground state.", "In our tests on oxides, the gap in r²SCAN with a U missed measured ones by 0.5 eV on average, and was about as often too wide as too narrow.", "r²SCAN+U can choose the wrong magnetic order, or give one to a crystal that really has none."], "caution": "The crystal's structure or ground state is in some doubt; see the notes after the results.", "values": {"refractive_index_at_long_wavelengths": 2.48, "electronic_permittivity": 6.15, "refractive_index_at_589_nm": 2.65, "refractive_index_at_589_nm_by_polarisation": {"along a": 2.74, "along b": 2.82, "along c": 2.38}, "birefringence_at_long_wavelengths": 0.344, "birefringence_at_589_nm": 0.446, "abbe_number": 10, "onset_of_direct_absorption_at_1_per_μm_eV": 3.2, "onset_above_band_gap_eV": 0.49, "onset_of_direct_absorption_at_10_per_μm_eV": 3.33, "direct_absorption_at_589_nm_per_μm": 0, "efficiency_of_an_ideal_solar_cell_0.5_μm_thick_by_direct_absorption_percent": 2.5}, "structure": {"cell": {"a": 6.064, "b": 6.099, "c": 6.791}, "sites": [["Fe", "4c", 0.25, 0.25, 0.25], ["V", "4e", 0, 0.25, 0.7016], ["O", "8h", 0, 0.0393, 0.2278], ["O", "8i", 0.2208, 0.25, 0.5519]], "relaxed_in": "r²SCAN+U (U = 2.5 eV on Fe and 1 eV on V)", "starting_structure": "a calculated one from the Alexandria database"}, "ground_state": {"method": "r²SCAN+U", "program": "dft", "energy_above_hull_meV_per_atom": 38, "magnetic_order": "antiferromagnetic"}, "notes_on_the_results": {"notes": ["Every transition is moved up by 0.99 eV, which makes the least direct gap 3.09 eV, as in HSE06. The band gap in HSE06 is 2.71 eV, and without phonons nothing is absorbed between the two.", "The transition across r²SCAN+U's least direct gap, at Γ, is forbidden or nearly so: its Kane energy 2|p|²/m is under 0.01 eV. The first transition at that point whose mean Kane energy is 1 eV or more lies 1.15 eV higher.", "The polarisations' onsets lie close together: their spread, from where one reaches 1 per μm to where all do, is 0.05 eV.", "Up to 10 eV, the mean ε₂, smoothed by 0.1 eV, has peaks of 8.9 at 4.5 eV and 6.4 at 7.1 eV.", "Sunlight (AM1.5G) offers 3.9 mA/cm² above the band gap of 2.71 eV, of which a film 500 nm thick on a mirror, with no reflection at its front, absorbs 1.1 by direct transitions. With only the radiative loss of a perfect absorber with that gap, a film's efficiency would be 2.5%. With so indirect a gap a real film also absorbs with a phonon's help, as silicon does, and could be far more efficient.", "The remaining notes are on the crystal's structure and ground state.", "Another structure of this formula, a measured one (COD 1525160) in space group P-1, lies 38 meV per atom below the crystal."]}, "run_times": {"this_property": ["HSE06 single point with band energies (12 atoms, 4×4×4 k-mesh, bands at 1 k-point, spin-polarised): 46 s on 16 vCPUs (Intel Xeon).", "r²SCAN+U single point with independent-particle optics (12 atoms, 288 k-points, 144-point k-mesh for the optics, 104 bands, k·p interpolation between the k-points, spin-polarised): 41 s on 16 vCPUs (Intel Xeon).", "r²SCAN+U single point with independent-particle optics (12 atoms, 288 k-points, 1 k-point for the optics, 37 empty bands, spin-polarised): 39 s on 16 vCPUs (Intel Xeon).", "Together these used 34 vCPU-minutes."]}}